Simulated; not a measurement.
{"formula": "LiMnIn2Cl5", "space_group": "Cmc2_1", "property": "effective masses", "method": {"name": "r²SCAN+U+rVV10 without spin–orbit coupling or phonons, as the bare bands' conductivity masses, averaged over each edge's carriers at 300 K", "program": "The DFT code and BoltzTraP2 26.3.1", "known_error": "We have no test on magnets, whose masses depend strongly on the functional and the U."}, "notes": ["A carrier's mass is the harmonic mean over directions.", "The distance to the next band is the least at one k-point, among the states within 0.1 eV of the edge.", "Spin–orbit coupling on its heavy atoms can change the masses markedly.", "The moments are held in their order, which a real crystal may have lost at 300 K. Another order, even of nearly the same energy, can halve or double a heavy mass.", "Values are capped at 50 mₑ. A heavier mass is only rough, and the interpolation's noise can make it far too light.", "These masses can depend strongly on the U, and with the same U two codes differed by a quarter in one of our tests. Real carriers in such a crystal may hop as small polarons, which are left out.", "Coordinates of k are in the reciprocal axes of the conventional cell.", "The remaining notes are on the crystal's structure and ground state.", "In our tests on five chlorides and bromides, the gap in r²SCAN with a U was up to 1.5 eV too narrow.", "r²SCAN+U+rVV10 can choose the wrong magnetic order, or give one to a crystal that really has none."], "caution": "The crystal's structure or ground state is in some doubt; see the notes after the results.", "structure": {"cell": {"a": 3.817, "b": 17.393, "c": 13.578}, "sites": [["Li", "4a", 0, 0.0493, 0], ["Mn", "4a", 0, 0.2958, 0.4235], ["In", "4a", 0, 0.3632, 0.13], ["In", "4a", 0, 0.3986, 0.7713], ["Cl", "4a", 0, 0.0068, 0.6539], ["Cl", "4a", 0, 0.1517, 0.4439], ["Cl", "4a", 0, 0.1837, 0.0492], ["Cl", "4a", 0, 0.2141, 0.8007], ["Cl", "4a", 0, 0.4462, 0.401]], "relaxed_in": "r²SCAN+U+rVV10 (U = 1.7 eV on Mn)", "starting_structure": "a calculated one from the Alexandria database"}, "values": {"electron_mass_mₑ": 0.53, "electron_masses_by_direction_mₑ": {"along a": 0.24, "along c": 0.7, "along b": "over 50"}, "electron_density_of_states_mass_mₑ": 1.5, "effective_density_of_conduction_states_at_300_K_per_cm3": 4.5e+19, "conduction_bottom_at": "near k = (0.5, 0, 0)", "distance_to_the_next_conduction_band_of_its_spin_eV": 0.34, "hole_mass_mₑ": 1.3, "hole_masses_by_direction_mₑ": {"along c": 0.71, "along a": 1.3, "along b": 15}, "hole_density_of_states_mass_mₑ": 1.9, "effective_density_of_valence_states_at_300_K_per_cm3": 6.7e+19, "valence_top_at": "zone-boundary point k = (0, 1, 0)", "distance_to_the_next_valence_band_of_its_spin_eV": 0.38}, "ground_state": {"method": "r²SCAN+U+rVV10", "program": "dft", "energy_above_hull_meV_per_atom": 36, "magnetic_order": "antiferromagnetic", "kind_of_order_is_decided_in_this_method": false}, "notes_on_the_results": {"notes": ["Electrons, whose edge lies at a point near k = (0.5, 0, 0): 0.24 mₑ along a, 0.70 along c and 59 along b, with a harmonic mean of 0.53. Their density-of-states mass, with all bands and valleys, is 1.47 mₑ. At the edge's own wavevector, the next band of its spin lies 0.58 eV higher. Among the states within 0.1 eV of the edge, that vertical distance falls to about 0.34 eV.", "The remaining notes are on the crystal's structure and ground state.", "The magnetic order is undecided, since the lowest states are too close to rank with confidence."]}, "run_times": {"this_property": ["r²SCAN+U+rVV10 single point with band energies, 7 runs (18 atoms, 120 k-points, spin-polarised): from 28 s (bands at 43 k-points) to 4.4 min (bands at 237 k-points) on 16 vCPUs, summing to 16 min.", "BoltzTraP2, band interpolation and Boltzmann transport (18 atoms, 8 bands, 753 irreducible k-points): 26 s on 4 vCPUs (Intel Xeon).", "Together these used 4.4 vCPU-hours."]}}